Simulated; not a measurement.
{"formula": "Ba2GaSe4", "space_group": "P2_1/c", "property": "the gap and the moments in a hybrid functional", "method": {"name": "a hybrid functional, starting from the crystal as relaxed in r²SCAN+rVV10", "program": "dft", "settings": {"hybrid": "PBE0"}, "run_in": "PBE0", "as_run": ["The DFT code calculated the crystal as relaxed in r²SCAN+rVV10, with no atom moved, in PBE0, which has 25% exact exchange at every range, with the rest of exchange and correlation from PBE."], "in_general": "Bands and any moments are made self-consistent in the hybrid from the ground state's magnetic order, with atoms held and without spin–orbit coupling. The less a crystal screens, the more exact exchange it needs. In our tests against 125 nonmagnetic solids' measured gaps, HSE06 was mostly nearer where PBE0 gave under 5 eV, which averaged 0.5 too wide. PBE0 was nearer above. Beyond 6.5 eV both fell short. The DFT code gives the levels and the moments, and our own scripts find the band edges among them."}, "notes": ["The DFT code calculated the crystal as relaxed in r²SCAN+rVV10, with no atom moved, in PBE0, which has 25% exact exchange at every range, with the rest of exchange and correlation from PBE."], "values": {"band_gap_by_PBE0_in_eV": 2.61}, "structure": {"cell": {"a": 13.229, "b": 6.438, "c": 20.62, "beta": 104.36}, "sites": [["Ba", "4e", 0.0264, 0.2316, 0.1873], ["Ba", "4e", 0.1188, 0.2373, 0.4621], ["Ba", "4e", 0.3534, 0.7437, 0.451], ["Ba", "4e", 0.3929, 0.2353, 0.2839], ["Ga", "4e", 0.1964, 0.6826, 0.6], ["Ga", "4e", 0.3858, 0.1767, 0.5982], ["Se", "4e", 0.0809, 0.7264, 0.1653], ["Se", "4e", 0.1092, 0.7355, 0.4823], ["Se", "4e", 0.1868, 0.049, 0.3255], ["Se", "4e", 0.1879, 0.0795, 0.8248], ["Se", "4e", 0.2289, 0.1893, 0.1261], ["Se", "4e", 0.3727, 0.6953, 0.1161], ["Se", "4e", 0.3844, 0.2461, 0.4852], ["Se", "4e", 0.4571, 0.7354, 0.3214]], "relaxed_in": "r²SCAN+rVV10", "starting_structure": "a calculated one from the Materials Project"}, "notes_on_the_results": {"notes": ["Band gap (PBE0): 2.61 eV, direct, at the zone-boundary point k = (0, 0.5, 0). r²SCAN+rVV10's own gap is 1.29 eV, and direct. Here k is in the reciprocal axes of the conventional cell."]}, "run_times": {"this_calculation": ["PBE0 single point with band energies (56 atoms, 4 k-points, bands at 1 k-point): 2.3 min on 32 vCPUs (Intel Xeon)."]}}